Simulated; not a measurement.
{"formula": "Li2MnSiO4", "space_group": "Pnma", "property": "refractive index and optical absorption", "method": {"name": "r²SCAN+U by independent particles, moved to HSE06's gap, without excitons, local fields, phonons or spin–orbit coupling", "program": "dft", "known_error": "We have no test on magnets, and in our tests on 54 other crystals with direct gaps over 1.2 eV, it missed the refractive index measured below the gap by 3% on average."}, "notes": ["In a magnet one shift for all transitions is crude, and those within an ion's own shell, which colour many such crystals, are missing.", "The onsets share the error of HSE06's gap. We have no test on such salts of divalent manganese, and in our tests on ten ionic halides without moments, to which it gave 4 to 6 eV, HSE06 was 1.1 to 2.6 eV narrower than the measured band gap.", "The remaining notes are on the crystal's structure and ground state.", "In our tests on oxides of divalent Mn or Ni, the gap in r²SCAN with a U was mostly too narrow, by up to 1.8 eV.", "r²SCAN+U can choose the wrong magnetic order, or give one to a crystal that really has none."], "structure": {"cell": {"a": 10.697, "b": 6.31, "c": 5.009}, "sites": [["Li", "8d", 0.0874, 0.001, 0.1797], ["Mn", "4c", 0.1644, 0.25, 0.6795], ["Si", "4c", 0.3391, 0.25, 0.172], ["O", "4c", 0.1916, 0.25, 0.2674], ["O", "4c", 0.343, 0.25, 0.8453], ["O", "8d", 0.0912, 0.538, 0.7865]], "relaxed_in": "r²SCAN+U (U = 1.7 eV on Mn)", "starting_structure": "a calculated one from the Materials Project"}, "values": {"refractive_index_at_long_wavelengths": 1.67, "electronic_permittivity": 2.79, "refractive_index_at_589_nm": 1.69, "refractive_index_at_589_nm_by_polarisation": {"along a": 1.68, "along b": 1.69, "along c": 1.7}, "birefringence_at_long_wavelengths": 0.017, "birefringence_at_589_nm": 0.018, "abbe_number": 54, "onset_of_direct_absorption_at_1_per_μm_eV": 5.28, "onset_above_band_gap_eV": 0.41, "onset_of_direct_absorption_at_10_per_μm_eV": 6.47, "direct_absorption_at_589_nm_per_μm": 0, "efficiency_of_an_ideal_solar_cell_0.5_μm_thick_by_direct_absorption_percent": 0.0}, "ground_state": {"method": "r²SCAN+U", "program": "dft", "energy_above_hull_meV_per_atom": 0, "magnetic_order": "antiferromagnetic"}, "notes_on_the_results": {"notes": ["Every transition is moved up by 0.98 eV, which makes the least direct gap 4.92 eV, as in HSE06. The band gap in HSE06 is 4.87 eV, and without phonons nothing is absorbed between the two.", "The transition across r²SCAN+U's least direct gap is weak: its Kane energy 2|p|²/m is 0.34 eV, as a mean over polarisations (0.54 along a, 0.00 along b and 0.48 along c). That is summed over the 4 transitions within about 0.03 eV of the lowest. The first transition at that point whose mean Kane energy is 1 eV or more lies 2.27 eV higher.", "Direct absorption that is under 1 per μm, but can still matter in a thick piece, begins at the least direct gap of 4.92 eV.", "Some polarisation reaches 1 per μm at 5.12 eV, and at 5.56 eV all of them do, a spread of 0.43 eV. By axis, it is first reached at 5.12 eV along a, 5.56 eV along b and 5.14 eV along c.", "Up to 12 eV, the mean ε₂, smoothed by 0.1 eV, has peaks of 0.97 at 6.9 eV, 2.7 at 10.0 eV and 2.8 at 11.3 eV."]}, "run_times": {"this_property": ["HSE06 single point with band energies (64 atoms, 8 k-points, bands at 4 k-points, spin-polarised): 61 s on 32 vCPUs (AMD EPYC).", "r²SCAN+U single point with independent-particle optics (64 atoms, 60 k-points, 30-point k-mesh for the optics, 396 bands, k·p interpolation between the k-points, spin-polarised): 4.1 min on 16 vCPUs (AMD EPYC).", "r²SCAN+U single point with independent-particle optics (64 atoms, 60 k-points, 1 k-point for the optics, 139 empty bands, spin-polarised): 89 s on 16 vCPUs (AMD EPYC).", "Together these used 2.0 vCPU-hours."]}}